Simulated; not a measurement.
{"formula": "MgGa2Se2S2", "space_group": "R-3m", "property": "band gap", "method": {"name": "HSE06, without phonons or spin–orbit coupling, but for the values that name the coupling", "program": "dft", "known_error": "In our tests on 150 semiconductors to which it gave 1 to 4 eV, HSE06 missed the measured gap by 0.3 eV on average, and was up to about 1 eV too narrow in ionic ones."}, "structure": {"cell": {"a": 3.806, "c": 37.604}, "sites": [["Mg", "3a", 0, 0, 0], ["Ga", "6c", 0, 0, 0.2401], ["Se", "6c", 0, 0, 0.1227], ["S", "6c", 0, 0, 0.2982]], "relaxed_in": "r²SCAN+rVV10", "starting_structure": "a calculated one, made by putting other elements into a structure from the Materials Project or the Crystallography Open Database and relaxing it with the learned potential PET-OMat"}, "values": {"band_gap_eV": 2.38, "gap_type": "direct", "valence_top_at": "Γ", "conduction_bottom_at": "Γ", "least_direct_gap_eV": 2.38, "band_gap_with_spin_orbit_eV": 2.34}, "ground_state": {"method": "r²SCAN+rVV10", "program": "dft", "energy_above_hull_meV_per_atom": 0, "band_gap_eV": 1.82, "magnetic_order": "none"}, "notes_on_the_results": {"notes": ["The gap with spin–orbit coupling is HSE06's, less the 0.04 eV that the coupling takes from the gap in r²SCAN on this structure."]}, "run_times": {"this_property": ["HSE06 single point with band energies (7 atoms, 100 k-points, bands at 3 k-points): 18 s on 16 vCPUs (AMD EPYC).", "r²SCAN single point, 2 runs (7 atoms): 6 s (100 k-points) and 8 s (256 k-points) on 4 vCPUs (AMD EPYC).", "r²SCAN single point with band energies, 2 runs (7 atoms, 100 k-points): 6 s (bands at 3 k-points) and 10 s (bands at 59 k-points) on 4 vCPUs (AMD EPYC).", "r²SCAN+SOC single point with band energies (7 atoms, 100 k-points, with a search for the band edges over many further k-points): 7 s on 16 vCPUs (AMD EPYC).", "Together these used 8.7 vCPU-minutes.", "Of these, the runs added for a study of the band edges with spin–orbit coupling (methods run: r²SCAN, r²SCAN+SOC) used 3.9 vCPU-minutes.", "A calculation may also rest on runs that weren't added for it."]}}